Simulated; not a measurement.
{"formula": "Ca7HfN6", "space_group": "Ibam", "property": "elastic stiffness", "method": {"name": "r²SCAN, from the stresses under strains of about 1% with the atoms relaxed, at 0 K", "program": "dft", "known_error": "In our tests of r²SCAN on semiconductors and insulators without moments, the bulk modulus was typically 6% from the measured one (167 crystals), and the shear modulus 4%, mostly too high (57)."}, "notes": ["The constants are the independent ones, in Voigt's notation, with x along a and y in the plane of a and b.", "The first three moduli are a polycrystal's, as Hill's means of Reuss's and Voigt's bounds, and they give the sound speeds and the Debye temperature. The hydrostatic bulk modulus is a single crystal's, in the limit of zero pressure. The minimum conductivity is Cahill's estimate of what vibrations alone would carry in the same solid fully disordered, at high temperature, and isn't the crystal's.", "An elastically stable crystal can still have unstable vibrations.", "The values leave out spin–orbit coupling.", "The remaining notes are on the crystal's structure and ground state.", "The gap in r²SCAN is typically 20 to 30% too narrow, by our tests."], "structure": {"cell": {"a": 6.349, "b": 11.692, "c": 12.944}, "sites": [["Ca", "4a", 0, 0, 0.25], ["Ca", "8j", 0.2185, 0.0428, 0], ["Ca", "16k", 0.1148, 0.2727, 0.1219], ["Hf", "4b", 0.5, 0, 0.25], ["N", "8j", 0.1196, 0.8429, 0], ["N", "16k", 0.1979, 0.3923, 0.3283]], "relaxed_in": "r²SCAN", "starting_structure": "a calculated one from the Materials Project"}, "values": {"bulk_modulus_GPa": 85.2, "shear_modulus_GPa": 44.1, "young_modulus_GPa": 113, "poisson_ratio": 0.28, "elastically_stable": true, "elastic_constants_GPa": {"C11": 189, "C12": 42.6, "C13": 49.9, "C22": 178, "C23": 62.8, "C33": 108, "C44": 45.8, "C55": 38.7, "C66": 38.0}, "density_g_per_cm3": 3.75, "hydrostatic_bulk_modulus_GPa": 83.2, "bulk_modulus_bounds_GPa": [83.2, 87.2], "shear_modulus_bounds_GPa": [42.4, 45.8], "universal_anisotropy_index": 0.44, "bulk_over_shear_modulus": 1.93, "young_moduli_along_x_y_z_GPa": [164, 140, 78.8], "linear_compressibilities_along_x_y_z_per_TPa": [3.02, 2.67, 6.32], "longitudinal_sound_speed_km_per_s": 6.19, "transverse_sound_speed_km_per_s": 3.43, "mean_sound_speed_km_per_s": 3.82, "debye_temperature_K": 441, "minimum_lattice_thermal_conductivity_W_per_m_K": 1.1}, "ground_state": {"method": "r²SCAN", "program": "dft", "energy_above_hull_meV_per_atom": 53, "magnetic_order": "none"}, "run_times": {"this_property": ["r²SCAN relaxation in a fixed cell for the elastic constants, 7 runs (28 atoms, 45 k-points): from 11 s (1 step) to 57 s (4 steps) on 16 vCPUs, summing to 2.9 min."]}}